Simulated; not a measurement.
{"formula": "NaSrPd4", "space_group": "F-43m", "property": "optical response and colour of a metal", "method": {"name": "r²SCAN", "program": "dft", "known_error": "In our tests on 21 metals, its reflectance near 633 nm missed the measured one by 4 percentage points in the median, but by 19 to 28 in copper, TiN and AuAl₂, and in an earlier test by 38 in VN."}, "notes": ["The spectrum is that of independent particles, without local fields or spin–orbit coupling. The free electrons' damping isn't calculated, but taken as 0.1 eV. The transitions between bands are smeared by 0.1 eV, and their lifetimes, which would smooth peaks and dips, are left out.", "A reflectance is a flat surface's at normal incidence, and the colour is that of its mirror reflection in daylight. They and ε are means over polarisations. The film is free-standing and has that mean ε, and the sunlight is AM1.5G. The sphere is far smaller than the wavelength, and a value for a range is a mean over photon energy.", "The lowest plasmon is taken as the first energy at which ε₁ rises through zero with an ε₂ under 2, or under 5 if that zero is sharp. The strongest peak of energy loss can lie far higher. Over 8 eV ε₁ often grazes zero, so the plasmon can be many eV wide, and another zero could have counted. Its energy hasn't been tested against measurement."], "values": {"unscreened_plasma_energy_of_free_electrons_eV": 3.84, "lowest_plasmon_eV": 9.0, "interband_onset_eV": null, "reflectance_percent": {"450 nm": 55, "550 nm": 57, "633 nm": 61, "650 nm": 62}, "permittivity_at_633_nm": {"ε1": -7.5, "ε2": 17}, "interband_ε2": {"0.5 eV": 18, "0.75 eV": 25, "1 eV": 34, "1.25 eV": 31, "1.5 eV": 35, "2 eV": 16, "3 eV": 7.4, "5 eV": 3.8}, "plasmonic_quality_−ε1/ε2_at_633_nm": 0.45, "colour_CIELAB": {"L*": 81, "a*": 1, "b*": 3, "C*": 3}, "sunlight_absorbed_by_an_opaque_piece_percent": 40, "daylight_through_a_10_nm_film_percent": 30, "absorption_of_a_small_sphere_in_water_um2_per_um3": {"400 to 700 nm": 24, "700 to 1350 nm": 4.5}, "mean_interband_ε2_from_800_to_2500_nm": 30}, "structure": {"cell": {"a": 7.695}, "sites": [["Na", "4a", 0, 0, 0], ["Sr", "4c", 0.25, 0.25, 0.25], ["Pd", "16e", 0.6253, 0.6253, 0.6253]], "relaxed_in": "r²SCAN", "starting_structure": "a calculated one from the Open Quantum Materials Database"}, "ground_state": {"method": "r²SCAN", "program": "dft", "energy_above_hull_meV_per_atom": 0, "magnetic_order": "none"}, "notes_on_the_results": {"notes": ["The mean ε₁ first rises through zero at 0.73 eV, but with an ε₂ of 28 that is too damped to count as a plasmon. The lowest zero that is sharp, or has little loss, is the plasmon at 9.00 eV.", "Up to 8 eV, the mean ε₂ of the transitions between bands has local peaks of 40 at 1.4 eV and 4.1 at 6.8 eV. It is already over 1 at 0.3 eV, the lowest energy that is looked at, so no onset is given. A clear window, in which it stays under 1 just above the plasmon, is looked for only where the plasmon lies under 5 eV.", "The absorption of a small sphere of it in water has no strong, clear peak between 0.5 and 5 eV, but rises to 87 μm² per μm³ by 5 eV. The sphere's plasmon needs ε₁ near −3.5 and a small ε₂."]}, "run_times": {"this_property": ["r²SCAN single point with independent-particle optics (6 atoms, 8×8×8 k-mesh, 105 bands, k·p interpolation between the k-points): 42 s on 4 vCPUs (Intel Xeon)."]}}